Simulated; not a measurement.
{"subject": "a clean grain boundary", "material": "Au (fcc)", "boundary": "Σ21 (541)[-111] symmetric tilt boundary", "method": "Plane-wave PAW DFT in our DFT code, at 0 K, without vibrations or spin–orbit coupling. The cell is a periodic bicrystal of 80 atoms, with two equivalent boundaries about 13 Å apart. r²SCAN relaxed its atoms (to 0.01 eV/Å, from a shaken start in place of the program's test for saddles) and its third vector, with the other two held at r²SCAN's bulk lattice. The boundary's energy is the bicrystal's excess over the perfect crystal, on the same k-points in the plane. The work of separation is the energy to part one boundary into two faces in the same repeat, so it has no plastic work and no larger reconstruction. The faces are as the cut leaves them, and may keep part of the boundary. r²SCAN relaxed the faces on a coarser mesh, and their energy is on the bicrystal's. The values in PBEsol and RPBE are single points on r²SCAN's structures, scaled evenly to each method's own bulk volume. The bicrystal's mesh has 60 k-points, a Gaussian smearing of 0.15 eV is extrapolated to none, and the smooth cutoff's middle is 450 eV in r²SCAN, 450 eV in PBEsol and 450 eV in RPBE. The search for lower electronic states was on for these energies.", "search": "Potentials only proposed the structures. 1,380 trials, many with annealing, varied the grains' slide and the boundary's number of atoms, in repeats of up to 2 coincidence cells. Most ran on the learned potential NEP89, and the learned potential PET-MAD ranked the best. The first two searches, which were independent, ended on the same energy. r²SCAN relaxed 6 candidates, and this is the lowest that ended soundly, or the simplest within 0.003 J/m² plus 0.7% of it. The cut is the weakest that the potential found among 74 flat and wavy ones, with the two weakest compared in r²SCAN.", "lab_check": "This sort missed its lab check, of clean boundaries in metals. The median of three of our higher-energy boundaries stood for a polycrystal. The energies were measured hot, and ours are at 0 K. Works of separation are unchecked.", "our_tests": "These are of samples from all our crystals. Of 62 boundaries searched again, about three times as long and from other seeds, 4 fell by 3 to 5% in energy and no other by over 1%. In 30, grains 1.7 times as thick changed the energy by 1.3% on average (at most 6.5%), and the excess volume by 0.03 Å (10% of its mean). Relaxing 13 again, with no symmetry and the program's own tolerances and test for saddles, left 12 within 0.5%, while one grain of the other transformed. On six, VASP's r²SCAN was within 3% of our DFT code's in the work of separation, and in the energy within 4%, or 0.003 J/m² for a twin of 0.02.", "doubts": ["Some of these results are doubtful; see the notes after them."], "geometry": {"relation": "The upper grain is the lower one turned by 180° about the boundary's normal.", "disorientation_deg": 21.8, "lower_grain's_directions": {"x": "[-111]", "y": "[1-23]"}, "r²SCAN_lattice_constants_A": [4.124, 4.124, 4.124], "in_series": ["symmetric tilt about [-111], at 21.8° (the tilt angle, which is 0° on (110))"]}, "boundary_energy_J_m2": {"r²SCAN": 0.375, "PBEsol": 0.492, "RPBE": 0.315}, "work_of_separation_J_m2": {"r²SCAN": 1.76, "PBEsol": 1.97, "RPBE": 1.0}, "agreement": "The methods agree on the sign of the boundary's energy, and span 47% of r²SCAN's value. The methods agree on the sign of the work of separation, and span 55% of r²SCAN's value.", "r²SCAN_plain_faces": {"about": "r²SCAN relaxed the perfect crystal's slab, 14 Å thick or more and in its smallest repeat, at the flat cut on this plane that the potential found weakest. Where the grains' planes differ, it's the mean of their two slabs. The work to those faces is the work of that cleaving less the boundary's energy.", "work_of_cleaving_the_perfect_crystal_J_m2": 2.13, "work_of_separation_to_those_faces_J_m2": 1.76}, "r²SCAN_form": {"about": "A bond joins atoms within 3.52 Å. An atom is disturbed if its nearest shells, of twelve or more atoms, lie, as a root mean square, over a tenth of the shortest bond from their places in either grain. A hole's radius is the distance from its middle to the nearest nucleus. Counts are for one boundary.", "excess_volume_A3_per_A2": 0.28, "repeat_in_coincidence_cells": 1, "repeat's_area_A2": 55.1, "the_boundary's_plane_is": "a mirror", "disturbed_atoms_per_nm2": 34.5, "net_bonds_missing_per_nm2": 12.7, "bonds_cut_in_separation_per_nm2": 43.5, "shortest_distances_A": {"bicrystal": {"Au–Au": 2.67}, "bulk": {"Au–Au": 2.92}}, "roomiest_hole's_radius_A": {"bicrystal": 2.19, "bulk": 2.06}}, "r²SCAN_sites": {"about": "The 12 most disturbed of the boundary's unlike sites, and then the bulk's.", "columns": ["element", "height_over_the_boundary_A", "in_each_repeat", "bonds", "shortest_bond_A", "mean_bond_A", "voronoi_volume_A3", "bader_charge_e"], "rows": [["Au", 0.0, 1, 9, 2.67, 2.83, 18.1, -0.03], ["Au", 0.0, 1, 11, 2.85, 3.04, 20.5, 0.01], ["Au", 0.0, 1, 11, 2.8, 2.88, 17.4, -0.01], ["Au", 1.35, 2, 11, 2.71, 2.89, 17.6, -0.01], ["Au", 0.0, 1, 11, 2.72, 2.98, 19.1, 0.0], ["Au", 2.65, 2, 10, 2.67, 2.85, 17.9, -0.02], ["Au", 0.0, 1, 12, 2.88, 2.94, 17.9, 0.01], ["Au", 1.76, 2, 12, 2.78, 3.01, 18.8, 0.01], ["Au", 1.53, 2, 12, 2.85, 2.95, 18.2, 0.01], ["Au", 2.78, 2, 11, 2.8, 2.9, 17.9, 0.0], ["Au", 3.44, 2, 12, 2.82, 3.0, 18.9, 0.01], ["Au", 1.45, 2, 12, 2.86, 2.92, 17.6, 0.0], ["Au", "bulk", null, 12, 2.92, 2.92, 17.5, 0.0]]}, "r²SCAN_other_forms": [{"repeat_in_coincidence_cells": 2, "boundary_energy_J_m2": 0.398, "excess_volume_A3_per_A2": 0.34}, {"repeat_in_coincidence_cells": 2, "boundary_energy_J_m2": 0.398, "excess_volume_A3_per_A2": 0.32}], "r²SCAN_structure": {"about": "The relaxed bicrystal, in Cartesian Å. One boundary lies at z = 13.01, and the other at about 0.", "cell": [[7.144, 0.0, 0.0], [0.0, 7.716, 0.0], [0.0, 0.0, 26.02]], "atoms": ["Au 2.27 5.66 0.00", "Au 7.14 7.39 0.00", "Au 4.79 1.34 0.00", "Au 2.37 2.94 0.00", "Au 6.77 4.55 0.00", "Au 4.81 6.38 1.35", "Au 2.40 0.43 1.45", "Au 0.02 2.17 1.53", "Au 4.63 3.64 1.76", "Au 2.39 5.40 2.65", "Au 0.05 7.10 2.78", "Au 4.80 1.06 2.95", "Au 2.33 2.68 3.21", "Au 7.05 4.32 3.44", "Au 4.81 6.01 4.09", "Au 2.41 0.00 4.32", "Au 7.13 1.68 4.54", "Au 4.73 3.28 4.80", "Au 2.38 4.91 5.36", "Au 0.04 6.58 5.59", "Au 4.77 0.56 5.84", "Au 2.35 2.20 6.13", "Au 0.00 3.86 6.50", "Au 4.79 5.51 6.88", "Au 2.37 7.16 7.17", "Au 7.11 1.14 7.42", "Au 4.76 2.80 7.65", "Au 2.41 4.44 8.21", "Au 0.01 6.04 8.47", "Au 4.74 7.72 8.69", "Au 2.33 1.70 8.92", "Au 0.10 3.39 9.57", "Au 4.81 5.03 9.80", "Au 2.34 6.66 10.06", "Au 7.10 0.62 10.23", "Au 4.75 2.32 10.36", "Au 2.52 4.07 11.25", "Au 7.13 5.54 11.48", "Au 4.74 7.29 11.56", "Au 2.34 1.33 11.66", "Au 4.87 2.06 13.01", "Au 0.01 0.32 13.01", "Au 2.35 6.37 13.01", "Au 4.78 4.78 13.01", "Au 0.38 3.17 13.01", "Au 2.34 1.33 14.36", "Au 4.74 7.29 14.46", "Au 7.13 5.54 14.54", "Au 2.52 4.07 14.77", "Au 4.75 2.32 15.66", "Au 7.10 0.62 15.79", "Au 2.34 6.66 15.96", "Au 4.81 5.03 16.22", "Au 0.10 3.39 16.45", "Au 2.33 1.70 17.10", "Au 4.74 7.72 17.33", "Au 0.01 6.04 17.55", "Au 2.41 4.44 17.81", "Au 4.76 2.80 18.37", "Au 7.11 1.14 18.60", "Au 2.37 7.16 18.85", "Au 4.79 5.51 19.14", "Au 0.00 3.86 19.51", "Au 2.35 2.20 19.89", "Au 4.77 0.56 20.18", "Au 0.04 6.58 20.43", "Au 2.38 4.91 20.66", "Au 4.73 3.28 21.22", "Au 7.13 1.68 21.48", "Au 2.41 0.00 21.70", "Au 4.81 6.01 21.93", "Au 7.05 4.32 22.58", "Au 2.33 2.68 22.81", "Au 4.80 1.06 23.07", "Au 0.05 7.10 23.24", "Au 2.39 5.40 23.37", "Au 4.63 3.64 24.26", "Au 0.02 2.17 24.49", "Au 2.40 0.43 24.57", "Au 4.81 6.38 24.67"]}, "notes_on_the_results": {"doubts": ["The grains are distorted even in their middles (an atom's neighbours lie up to 0.18 Å from their places), so the two boundaries interact. ", "Its other forms may differ from it only in their grains' thickness."]}, "run_times": ["search for the boundary's low forms, on the learned potential NEP89 (in LAMMPS) and the learned potential PET-MAD, 2 runs: 321 to 336 s each on 16 vCPUs (Intel Xeon).", "r²SCAN relaxation of the bulk, in our DFT code (1 atoms): 11 s on 16 vCPUs (AMD EPYC).", "r²SCAN relaxation of one form of the boundary, with single points of it and of the perfect crystal, in our DFT code, 4 runs (80 to 168 atoms): 19 to 31 s each on one H100.", "r²SCAN relaxation of one form of the boundary, with single points of it and of the perfect crystal, in our DFT code, 2 runs (160 atoms): 538 to 1,889 s each on 32 vCPUs (AMD EPYC, Intel Xeon).", "r²SCAN single points of the bicrystal and the perfect crystal, in our DFT code, 3 runs (80 to 168 atoms): 57 to 59 s each on one H100.", "search for the weakest cut, on the learned potential PET-MAD (80 atoms): 53 s on 16 vCPUs (Intel Xeon).", "r²SCAN relaxation and single point of the cleaved cell, in our DFT code, 3 runs (44 to 80 atoms): 25 to 51 s each on one H100.", "PBEsol relaxation of the bulk, in our DFT code (1 atoms): 11 s on 16 vCPUs (AMD EPYC).", "PBEsol single points of the bicrystal and the perfect crystal, in our DFT code (80 atoms): 25 s on one H100.", "PBEsol single point of the cleaved cell, in our DFT code (80 atoms): 36 s on one H100.", "RPBE relaxation of the bulk, in our DFT code (1 atoms): 11 s on 16 vCPUs (AMD EPYC).", "RPBE single points of the bicrystal and the perfect crystal, in our DFT code (80 atoms): 30 s on one H100.", "RPBE single point of the cleaved cell, in our DFT code (80 atoms): 23 s on one H100.", "search for the perfect crystal's weakest flat cut, on the learned potential PET-MAD (44 atoms): 15 s on 8 vCPUs (Intel Xeon)."]}